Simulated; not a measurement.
{"formula": "C12H6O4·2H2O", "space_group": "P-1", "property": "band gap", "method": {"name": "HSE06, without phonons or spin–orbit coupling, but for the values that name the coupling", "program": "dft", "known_error": ""}, "notes": ["HSE06's band edges were sought on its k-mesh, at points where the ground state's bands lie at or near their edges, and where its own levels pointed to a narrower gap. So a place that symmetry doesn't fix is usually taken from those bands, and is only rough.", "Coordinates of k are in the reciprocal axes of the conventional cell."], "structure": {"cell": {"a": 3.609, "b": 6.086, "c": 12.569, "alpha": 100.31, "beta": 87.88, "gamma": 96.18}, "sites": [["C", "2i", 0.0366, 0.4553, 0.1042], ["C", "2i", 0.1161, 0.7119, 0.9758], ["C", "2i", 0.153, 0.6696, 0.0809], ["C", "2i", 0.2993, 0.8409, 0.1642], ["C", "2i", 0.4363, 0.842, 0.677], ["C", "2i", 0.4171, 0.9873, 0.237], ["H", "2i", -0.022, 0.2804, 0.5143], ["H", "2i", 0.0698, 0.4239, 0.185], ["H", "2i", 0.1958, 0.1701, 0.5916], ["H", "2i", 0.2098, 0.8761, 0.9571], ["H", "2i", 0.3481, 0.5152, 0.6331], ["O", "2i", 0.117, 0.3135, 0.5812], ["O", "2i", 0.2674, 0.8879, 0.6014], ["O", "2i", 0.496, 0.6397, 0.6874]], "relaxed_in": "r²SCAN+rVV10", "starting_structure": "a measured one from the Crystallography Open Database"}, "values": {"band_gap_eV": 3.47, "gap_type": "indirect", "valence_top_at": "near k = (0.14, −0.38, 0.38)", "conduction_bottom_at": "zone-boundary point k = (0.5, −0.5, 0.5)", "least_direct_gap_eV": 3.66, "least_direct_gap_at": "zone-boundary point k = (0, 0, 0.5)", "band_gap_with_spin_orbit_eV": 3.47}, "ground_state": {"method": "r²SCAN+rVV10", "program": "dft", "energy_above_hull_meV_per_atom": 294, "band_gap_eV": 2.79, "magnetic_order": "none"}, "notes_on_the_results": {"notes": ["Spin–orbit coupling doesn't change the gap in r²SCAN on this structure, and so is taken not to change HSE06's.", "The remaining notes are on the crystal's structure and ground state.", "Its volume ends 11% smaller than in the measured structure from which it began. The calculation leaves out thermal and zero-point expansion."]}, "run_times": {"this_property": ["HSE06 single point with band energies (28 atoms, 42 k-points, bands at 9 k-points): 21 s on 16 vCPUs (AMD EPYC).", "r²SCAN single point (28 atoms, 36 k-points): 6 s on 4 vCPUs (AMD EPYC).", "r²SCAN single point (28 atoms, 168 k-points): 9 s on 16 vCPUs (AMD EPYC).", "r²SCAN single point with band energies, 3 runs (28 atoms, 36 k-points): from 6 s (bands at 74 k-points) to 7 s (bands at 15 k-points) on 16 vCPUs (AMD EPYC), summing to 20 s.", "r²SCAN+SOC single point with band energies (28 atoms, 36 k-points, with a search for the band edges over many further k-points): 9 s on 16 vCPUs (AMD EPYC).", "Together these used 16 vCPU-minutes.", "Of these, the runs added for a study of the band edges with spin–orbit coupling (methods run: r²SCAN, r²SCAN+SOC) used 11 vCPU-minutes.", "A calculation may also rest on runs that weren't added for it."]}}